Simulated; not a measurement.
{"formula": "In4Sn3O12", "space_group": "P1", "property": "point defect", "of": {"defect": "In on Sn's site", "site": ["Sn", "1a", 0.2558, 0.0831, 0.5444]}, "method": {"name": "HSE06 supercell at one k-point, with the atoms held where r²SCAN left them after a search in PBEsol, and corrected for its size", "program": "VASP 6.6.1, with our DFT code for the band gap and the permittivities, and pydefect 0.10.1 for the correction", "known_error": "This sort of defect wasn't checked systematically, but donors' levels deeper than 0.1 eV were 0.3 eV from measured ones on average, and anion vacancies' 0.5 eV; it binds localised holes less deeply than our study in r²SCAN, by up to 2 eV in the widest gaps."}, "notes": ["VASP then ran HSE06 on three of the defect's structures and on the perfect cell, with the atoms held. Those are the states that were stable in r²SCAN or might become so, and the hybrid hasn't tested any other charge. The valence-band top is the perfect cell's highest level, moved by r²SCAN's step from its k-point to the true top, and the gap of 2.7 eV is HSE06's by our DFT code. These values leave out spin–orbit coupling, which hardly changes the ground state's gap.", "This In has no valence electron left to give once the defect's charge is −1, so at +1 the further holes are on the host's atoms, some of which may have formed a new bond. Only the nearest neighbours are listed, so longer bonds may be left out.", "The remaining notes are on the crystal's structure and ground state.", "The gap of an oxide of Zn, Cd, In or tetravalent Sn in r²SCAN is often half the real one."], "caution": "Some of these results are doubtful; see the notes after them.", "values": {"host_band_gap_eV": 2.75, "stable_charges": [1, -1], "transition_levels": [{"charges": "+1/-1", "above_valence_band_eV": 0.82, "below_conduction_band_eV": 1.92}]}, "structure": {"cell": {"a": 6.184, "b": 6.242, "c": 6.273, "alpha": 99.47, "beta": 99.46, "gamma": 99.46}, "sites": [["In", "1a", 0, 0, 0], ["In", "1a", 0.0924, 0.5525, 0.2547], ["In", "1a", 0.5343, 0.2897, 0.18], ["In", "1a", 0.7058, 0.8153, 0.4666], ["Sn", "1a", 0.2558, 0.0831, 0.5444], ["Sn", "1a", 0.3968, 0.6902, 0.8627], ["Sn", "1a", 0.7922, 0.3746, 0.7243], ["O", "1a", 0.0781, 0.5859, 0.9063], ["O", "1a", 0.2159, 0.2647, 0.294], ["O", "1a", 0.3022, 0.7595, 0.5544], ["O", "1a", 0.3403, 0.0032, 0.9568], ["O", "1a", 0.4521, 0.373, 0.7511], ["O", "1a", 0.478, 0.6252, 0.1739], ["O", "1a", 0.574, 0.105, 0.4609], ["O", "1a", 0.7147, 0.7684, 0.8058], ["O", "1a", 0.8106, 0.2736, 0.0248], ["O", "1a", 0.8144, 0.4975, 0.4479], ["O", "1a", 0.9856, 0.1179, 0.6822], ["O", "1a", 0.9841, 0.8667, 0.2874]], "relaxed_in": "r²SCAN", "starting_structure": "a calculated one from the Materials Project"}, "ground_state": {"method": "r²SCAN", "program": "our DFT code", "energy_above_hull_meV_per_atom": 40, "magnetic_order": "none"}, "notes_on_the_results": {"notes": ["Charges from +3 to −1 were calculated, in a supercell of 76 atoms whose images lie 9.5 Å apart. There, at one mean-value k-point, away from Γ, VASP relaxed 15 defect structures with PBEsol, and then, with r²SCAN, the best at each charge that the defect held. A relaxation stops, often at its first step in the second functional, once it is predicted to gain under 4 meV more in the first or 8 meV in the second, and that gain is counted. One that runs out of steps may have up to 50 meV left. The size correction (after Kumagai and Oba) uses a static permittivity of 15.9 to 19.7 by axis. Of three sites it is on the one that is lowest at a charge of −1, by 0.01 and 0.58 eV in PBEsol. Its other charges were started only there, and on another site its levels may differ.", "As the Fermi level rises through the gap, the defect's charge goes from +1 to −1. (+1/−1) lies 0.82 eV above the valence-band top and 1.92 eV below the conduction-band bottom. It takes more than one electron at once (negative U), and there the charge 0 lies 0.15 eV higher.", "Counting from the valence-band top, the study from r²SCAN's energies, in the same gap, has (+1/0) unsettled at 0.52 eV; (0/−1) at 0.93 eV. That study's energy at a charge of 0 isn't plain r²SCAN's, whose self-interaction tends to spread a carrier. The trapped hole's energy is taken from its orbital, as calculated in the same structure without that carrier.", "At a charge of −1, it has 6 O at 2.11 to 2.30 Å, where Sn had 6 O at 2.03 to 2.21 Å. At a charge of +1, it has 6 O at 2.05 to 2.37 Å, where Sn had 6 O at 2.03 to 2.21 Å (of which 1 O is now 2.73 Å away), and lies 0.3 Å off the site, and one O atom has moved 1.2 Å off its site.", "At a charge of +1, HSE06 leaves a force of 1.0 eV/Å, net of any in the perfect cell, on an atom, so that state might gain up to some tenths of an eV by relaxing. With self-interaction taken out, the study in r²SCAN traps a hole 0.93 eV from the valence-band top, at a charge of 0. Methods can differ by half an eV or more on such a carrier, even on one structure.", "HSE06 often makes so wide a gap too narrow, by a few tenths of an eV or, in the widest, by over 2 eV, so levels may lie further from one edge or both than is given, and one just inside the true gap may be missed.", "Another form of this crystal is 1 meV per atom lower, so this one may be unstable to a distortion that this supercell can't hold."]}, "run_times": {"this_property": ["Our DFT code, r²SCAN single point (19 atoms, 48 k-points): 17 s on 4 vCPUs (AMD EPYC).", "Our DFT code, HSE06 single point with band energies (19 atoms, 48 k-points, bands at 1 k-point): 2.6 min on 16 vCPUs (AMD EPYC).", "Our DFT code, r²SCAN single point with band energies (19 atoms, 100 k-points, bands at 4 k-points): 13 s on 16 vCPUs (AMD EPYC).", "Our DFT code, r²SCAN DFPT Γ-point phonons, permittivity and Born charges with their ground state (19 atoms, 75 k-points, further k-points of its own for the field's response): 5.1 min on 16 vCPUs (AMD EPYC).", "pydefect, finite-size charge corrections, 25 runs: 2 to 4 s each on 4 vCPUs, summing to 64 s.", "Its runs, timed or not, include those on the perfect crystal, and the semilocal search for the defect's structures."]}}